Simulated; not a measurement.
{"formula": "Ba5Bi3O", "space_group": "I4/mcm", "property": "phonon spectrum", "method": {"name": "harmonic phonons by finite displacements in r²SCAN+rVV10", "program": "The DFT code for the forces and phonopy 4.13 for the interpolation, with our own scripts for the force constants and sums", "known_error": "In our tests of r²SCAN on magnetic insulators, mostly with a U, the highest optical frequency at Γ, without any longitudinal shift, was typically 1% from the measured one and at worst 35% (17 crystals), and the entropy, which lacks the spins' part, up to 22% too low (4)."}, "notes": ["The force constants are from frozen waves at 5 distinct wavevectors, on a superlattice that is at least 18 Å across.", "Its magnetic state has less symmetry than its space group, as has any distortion that comes with it, which can split modes, and where it makes two kinds of one named point, the softer is listed.", "The sums over the modes are given whether or not the crystal survives to each temperature, and leave out anharmonicity, thermal expansion and the spins' part.", "An instability between the calculated wavevectors could be missed, as could a weak one to a uniform strain.", "The Debye temperature is that of a Debye spectrum with the same mean frequency, and can lie far from the usual one, which rests on the sound waves.", "The dispersion's lines are in the reciprocal axes of the conventional cell, and run from Γ up to the wave that doubles the primitive cell. A point with * is interpolated, which is least sure for the lowest branches, and can make a real mode imaginary. The moments make some equivalent directions unlike. Each line is only one of those, and its indices don't say which. Without the LO–TO splitting, its longitudinal modes may be too low at ζ = 0, and any interpolated point is less sure.", "Wavevectors q are in the reciprocal axes of the conventional cell.", "The vibrations are calculated without spin–orbit coupling, which can shift them with such heavy atoms.", "The remaining notes are on the crystal's structure and ground state.", "The ground state's band edges weren't searched for again with spin–orbit coupling, so its gap with that may be too wide. The ground state's two gaps alone don't show whether spin–orbit coupling has inverted the bands.", "Without spin–orbit coupling, the gap in r²SCAN+rVV10 of a compound of Pb, Bi or Po can be far wider than the real one, as it is in PbTe and Bi₂Te₃.", "With spin–orbit coupling a gap in r²SCAN+rVV10 is usually too narrow, unless the bands are inverted, so it needn't be nearer the real one than the gap without.", "r²SCAN+rVV10 can choose the wrong magnetic order, or give one to a crystal that really has none."], "caution": "Some of these results are doubtful; see the notes after them.", "structure": {"cell": {"a": 9.3, "c": 15.952}, "sites": [["Ba", "4c", 0, 0, 0], ["Ba", "16l", 0.1508, 0.6508, 0.1538], ["Bi", "4a", 0, 0, 0.25], ["Bi", "8h", 0.3625, 0.8625, 0], ["O", "4b", 0, 0.5, 0.25]], "relaxed_in": "r²SCAN+rVV10", "starting_structure": "a calculated one from the Alexandria database"}, "values": {"has_imaginary_modes": false, "highest_frequency_cm-1": 339, "optical_frequencies_at_gamma_cm-1": [35, 42, 42, 44, 46, 46, 48, 49, 52, 53, 55, 56, 56, 56, 56, 57, 58, 64, 65, 68, 68, 68, 68, 69, 71, 74, 75, 75, 77, 78, 83, 86, 87, 90, 90, 90, 96, 97, 98, 105, 105, 105, 113, 140, 143, 284, 284, 285, 285, 303, 310], "frequencies_at_zone_boundary_cm-1": {"q = (0, 0, 1)": [23, 35, 35, 40, 40, 43, 45, 46, 47, 49, 51, 53, 56, 57, 57, 58, 58, 60, 60, 62, 64, 64, 64, 64, 64, 64, 68, 69, 70, 72, 76, 76, 82, 82, 82, 90, 91, 92, 92, 93, 93, 99, 104, 105, 108, 109, 138, 149, 285, 285, 287, 288, 310, 339], "q = (1/2, 1/2, 0)": [24, 35, 39, 40, 40, 41, 43, 45, 46, 48, 48, 50, 54, 55, 55, 57, 58, 58, 58, 59, 59, 59, 64, 65, 67, 68, 70, 71, 73, 74, 75, 78, 80, 82, 87, 92, 93, 94, 96, 96, 96, 96, 100, 102, 102, 110, 140, 144, 286, 286, 296, 300, 306, 320], "q = (1/2, 0, 1/2)": [27, 27, 33, 33, 38, 38, 49, 49, 50, 50, 53, 53, 55, 55, 56, 56, 56, 57, 59, 59, 61, 61, 64, 64, 67, 67, 69, 69, 73, 73, 78, 78, 81, 81, 85, 86, 91, 91, 96, 96, 98, 98, 105, 106, 106, 106, 142, 142, 287, 287, 293, 293, 314, 314]}, "dispersion_cm-1": {"(ζ, 0, 0)": {"ζ = 0": [0, 0, 0, 35, 42, 42, 44, 46, 46, 48, 49, 52, 53, 55, 56, 56, 56, 56, 57, 58, 64, 65, 67, 68, 68, 68, 69, 71, 74, 75, 75, 77, 78, 83, 86, 87, 90, 90, 91, 96, 97, 98, 105, 105, 105, 113, 140, 143, 284, 284, 285, 285, 303, 310], "ζ = 1/2*": [27, 29, 30, 36, 39, 42, 43, 47, 47, 51, 51, 52, 53, 55, 55, 56, 58, 59, 60, 60, 61, 62, 64, 65, 67, 68, 69, 69, 72, 75, 78, 79, 79, 81, 83, 87, 89, 90, 96, 97, 97, 100, 103, 104, 107, 108, 141, 143, 286, 288, 293, 295, 304, 320], "ζ = 1": [23, 35, 35, 40, 40, 43, 45, 46, 47, 49, 51, 53, 56, 57, 57, 58, 58, 60, 60, 62, 64, 64, 64, 64, 64, 64, 68, 69, 70, 72, 76, 76, 82, 82, 82, 90, 91, 92, 92, 93, 93, 99, 104, 105, 108, 109, 138, 149, 285, 285, 287, 288, 310, 339]}, "(ζ, ζ, 0)": {"ζ = 0": [0, 0, 0, 35, 42, 42, 44, 46, 46, 48, 49, 52, 53, 55, 56, 56, 56, 56, 57, 58, 64, 65, 67, 68, 68, 68, 69, 71, 74, 75, 75, 77, 78, 83, 86, 87, 90, 90, 91, 96, 97, 98, 105, 105, 105, 113, 140, 143, 284, 284, 285, 285, 303, 310], "ζ = 1/4*": [22, 23, 29, 33, 38, 41, 43, 46, 49, 50, 51, 51, 51, 52, 54, 55, 58, 58, 59, 60, 61, 62, 64, 67, 68, 68, 71, 72, 73, 75, 77, 78, 82, 84, 85, 86, 87, 92, 97, 97, 97, 99, 99, 102, 106, 111, 142, 142, 286, 288, 291, 294, 303, 313], "ζ = 1/2": [24, 35, 39, 40, 40, 41, 43, 45, 46, 48, 48, 50, 54, 55, 55, 57, 58, 58, 58, 59, 59, 59, 64, 65, 67, 68, 70, 71, 73, 74, 75, 78, 80, 82, 87, 92, 93, 94, 96, 96, 96, 96, 100, 102, 102, 110, 140, 144, 286, 286, 296, 300, 306, 320]}, "(0, 0, ζ)": {"ζ = 0": [0, 0, 0, 35, 42, 42, 44, 46, 46, 48, 49, 52, 53, 55, 56, 56, 56, 56, 57, 58, 64, 65, 67, 68, 68, 68, 69, 71, 74, 75, 75, 77, 78, 83, 86, 87, 90, 90, 91, 96, 97, 98, 105, 105, 105, 113, 140, 143, 284, 284, 285, 285, 303, 310], "ζ = 1/2*": [20, 20, 26, 29, 44, 44, 46, 46, 48, 49, 51, 51, 53, 53, 55, 57, 57, 57, 61, 62, 62, 62, 65, 65, 66, 69, 69, 70, 74, 74, 74, 78, 81, 81, 83, 87, 87, 91, 93, 95, 101, 101, 102, 102, 106, 111, 139, 146, 284, 285, 286, 287, 310, 321], "ζ = 1": [23, 35, 35, 40, 40, 43, 45, 46, 47, 49, 51, 53, 56, 57, 57, 58, 58, 60, 60, 62, 64, 64, 64, 64, 64, 64, 68, 69, 70, 72, 76, 76, 82, 82, 82, 90, 91, 92, 92, 93, 93, 99, 104, 105, 108, 109, 138, 149, 285, 285, 287, 288, 310, 339]}}, "density_of_states": {"bin_width_cm-1": 20, "percent_of_modes": [1, 8, 27, 25, 17, 8, 1, 3, 0, 0, 0, 0, 0, 0, 7, 3, 1]}, "mean_frequency_cm-1": 96, "mean_frequency_by_element_cm-1": {"Ba": 78, "Bi": 60, "O": 288}, "debye_temperature_of_the_mean_frequency_K": 183, "widest_gap_cm-1": 135, "branch_groups": [{"branches": 46, "range_cm-1": [0, 113], "kinetic_energy_percent": {"Ba": 60, "Bi": 39}}, {"branches": 2, "range_cm-1": [138, 149], "kinetic_energy_percent": {"Ba": 99}}, {"branches": 6, "range_cm-1": [284, 339], "kinetic_energy_percent": {"O": 96}}], "zero_point_energy_meV_per_atom": 17.8, "vibrational_free_energy_meV_per_atom": {"50 K": 16, "100 K": 6, "200 K": -29, "298 K": -75, "600 K": -261, "1000 K": -567}, "vibrational_entropy_J_per_K_mol_atoms": {"50 K": 11.8, "100 K": 24.7, "200 K": 40.3, "298 K": 49.8, "600 K": 67.0, "1000 K": 79.7}, "isochoric_heat_capacity_J_per_K_mol_atoms": {"50 K": 15.9, "100 K": 20.9, "200 K": 23.6, "298 K": 24.3, "600 K": 24.8, "1000 K": 24.9}, "isochoric_specific_heat_at_298_K_J_per_g_K": 0.164, "mean_on_site_force_constant_N_per_m": {"Ba": 59, "Bi": 49, "O": 80}, "rms_displacement_along_one_axis_at_298_K_Å": {"Ba": 0.127, "Bi": 0.116, "O": 0.118}, "rms_displacement_along_one_axis_at_0_K_Å": {"Ba": 0.044, "Bi": 0.038, "O": 0.065}, "rms_displacement_by_axis_at_298_K_Å": {"Ba": {"c": 0.138, "perpendicular to c": 0.122}, "Bi": {"c": 0.122, "perpendicular to c": 0.113}, "O": {"c": 0.106, "perpendicular to c": 0.123}}}, "ground_state": {"method": "r²SCAN+rVV10", "program": "dft", "energy_above_hull_meV_per_atom": 4, "magnetic_order": "antiferromagnetic"}, "notes_on_the_results": {"notes": ["No Born charges could be had, so the LO–TO splitting is left out near Γ, and the top of each band of modes may be too low. So may the highest frequency, and any gap between the bands may be too wide or not be real.", "The zone's boundary is listed only where a wave doubles the cell. The softest mode there has 99% of its kinetic energy on Ba. Ba moves furthest.", "The forces are those of its calculated antiferromagnetic order at 0 K."]}, "run_times": {"this_property": ["r²SCAN+rVV10 single point, 46 runs (spin-polarised): from 1.7 min (36 atoms, 4×4×4 k-mesh) to 17 min (72 atoms, 32 k-points) on 16 vCPUs, summing to 6.0 h.", "r²SCAN+rVV10 single point, 32 runs (72 atoms, 32 k-points, spin-polarised): 4.8 to 14 min each on 32 vCPUs (Intel Xeon), summing to 4.1 h.", "PBEsol single point, 2 runs: 39 s (18 atoms, 128 k-points) and 59 s (36 atoms, 8 k-points, spin-polarised) on 4 vCPUs (Intel Xeon).", "PBEsol relaxation, 4 runs (36 atoms): from 54 s (72 k-points, spin-polarised, 2 steps) to 1.8 min (32 k-points, 12 steps) on 16 vCPUs (Intel Xeon), summing to 5.2 min.", "PBEsol single point with band energies (18 atoms, 75 k-points, bands at 87 k-points): 39 s on 16 vCPUs (Intel Xeon).", "PBEsol single point with band energies (18 atoms, 75 k-points, bands at 11 k-points): 22 s on 4 vCPUs (Intel Xeon).", "phonopy, phonon spectrum and thermal properties from given force constants (18 atoms): 2 s on 4 vCPUs (AMD EPYC).", "phonopy, phonon density of states from given force constants (18 atoms): 1 s on 4 vCPUs (AMD EPYC).", "phonopy, phonon dispersion from given force constants (18 atoms): 2 s on 4 vCPUs (AMD EPYC).", "Together these used 228 vCPU-hours."]}}